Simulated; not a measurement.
{"film": "amorphous In–Ga–Zn oxide (In:Ga:Zn = 10:1:1)", "defect": "one added H", "method": "Plane-wave PAW DFT in VASP 6.6.1, with the potentials In_d, Ga_d_GW, Zn, O and H, at 450 eV, in a periodic amorphous cell of about 72 metal atoms, made self-consistent at the one k-point (¼, ¼, ¼). Each run begins with a rough one in PBEsol, which in a charged cell gives a BRMIX warning, as it starts from neutral atoms. Every run is a single point at a structure that r²SCAN relaxed in our DFT code, in a cell that a learned potential had quenched. A defect's structure is a minimum from a search about one site. It needn't be the lowest there, nor its charge the stable one. The cell has one defect for about 100 O, and a uniform background cancels any charge. Its O are matched to the perfect film's by the least movement, which also names any vacant site, and a distance from the defect is from the nearest of that site and its H. r²SCAN and LAK are meta-GGAs, and HSE06 is a screened hybrid. A shift is a core electron's binding energy, as XPS sees it, less its element's mean in the perfect cell. An initial-state shift has no hole, and is that of the depth of r²SCAN's 1s level, for the metals too. A shift with the hole comes from the cost in total energy of taking an electron from one atom's O 1s, In 3d, Ga 2p or Zn 2p shell and out of the cell, while the valence electrons relax, without spin, and the atoms and the other core electrons are held. That cost less the 1s level's depth is set against its mean over eight O, or two atoms of that metal, drawn at random from the perfect cell, and the difference is added to the initial-state shift. A defect's cell is aligned with the perfect one on the levels of the half of the atoms that lie furthest from the defect. The atoms described are any hydroxyl's O, the nearest metal to any H on metal and, where electrons are trapped, the nearby metal or pair of metals whose spheres gain most s electrons in r²SCAN. Beside an H, those must also match the metals that hold the electrons in our DFT code. If that leaves no O or no metal, the most changed one is added, which is that within 4 Å whose 1s level the defect moves most, up or down. In, Ga and Zn count as bonded to O within 2.65, 2.35 and 2.5 Å, and to H within 2.45, 2.2 and 2.25, and H to O within 1.3.", "film's_making": "The film is modelled by 7 cubic, periodic and stoichiometric cells of 177 atoms, with no surface and no hydrogen of their own. A learned potential cooled each from a melt, at 30 K/ps from 1,900 to 700 K, at no pressure. Most compositions were cooled more slowly, but those like this one then tend to crystallise. 1 more of this film's cells was dropped for beginning to crystallise. r²SCAN relaxed the cells to zero pressure, though a cube keeps a shear stress of about 1 GPa, and aged them: it put a vacancy (neutral, and +2) or a proton at each O, or a hydride beside each metal atom, relaxed, undid that and relaxed again, and kept any form that was over 0.04 eV lower with no O–O or metal–metal bond. A wider search can still find lower ones. A sputtered or ALD film isn't made so, and its structure may differ.", "known_errors": "An initial-state shift can have the wrong sign beside a defect: in our first 450 or so defects, r²SCAN's hole added 0.4 to 1.0 eV at a hydroxyl, and took 0.3 to 1.0 eV from a metal with trapped electrons, 0.2 ± 0.1 from a hydride's metal and 0.1 ± 0.2 from an O beside a vacancy. Beside a charged defect that was alone, with no free carriers, the shifts would be roughly 0.2 eV higher for each positive charge and lower for each negative one, which can be 100% of them, and that isn't added. The few drawn atoms leave the zero of the shifts with a hole unsure by about 0.04 eV, or 8% of a shift of 0.5 eV. In five defects' cells, a cutoff of 600 eV or four k-points moved r²SCAN's shifts by at most 0.01 eV, or 2% of their mean size. Between gases, such shifts were within about 5% of those of PySCF with all electrons, though each metal had only two or three gases. No larger cell was tried, and no second code has repeated a film.", "lab_check": "Against hydroxyls' measured O 1s shifts in eight crystalline hydroxides and oxyhydroxides, r²SCAN's were 14% (0.16 eV) off on average, mostly too small, which passes our bar of 25%. LAK's and HSE06's were 12% off. In amorphous InGaZnO₄, ZnGa₂O₄ and ZnAl₂O₄, seven separations of O 1s from a metal's line, less the same in that metal's own oxide, were 92% (0.23 eV) off in r²SCAN, which misses that bar, though the sources themselves scatter by 0.1 to 0.3 eV. The shifts of metal–metal bonds in GaSe and InSe had the right sign and were 33% too small, but are too few for a test. No shift at a vacancy or a hydride was checked.", "series": "XPS shifts: added H atoms in amorphous In–Ga–Zn oxide (In:Ga:Zn = 10:1:1)", "cell": {"name": "cell 2, site 75", "atoms_with_no_defect": "In60 Ga6 Zn6 O105", "side_Å": 13.31, "film's_density_g/cm³": 6.57}, "charge": "−1", "hydrogen_is": "H on metal", "atoms_within_4_Å_of_the_defect_or_described_below,_by_their_numbers_in_this_cell,_xyz_in_Å": "H 177: 0.00 0.00 0.00; In 48: 1.29 -0.61 1.27; In 57: -0.97 1.50 0.84; O 172: -0.27 0.21 2.43; O 130: -1.03 -0.27 -2.27; O 132: 2.34 0.92 0.17; O 122: 1.77 -1.49 -1.16; O 91: -2.51 -0.18 0.62; O 165: -0.32 2.56 -0.89; Ga 63: -2.37 -1.05 -0.99; O 75: -1.26 -2.56 -1.00; Ga 62: 2.66 0.06 -1.44; In 33: -0.14 1.57 -2.68; In 52: 0.11 -2.07 -2.50; Zn 67: -1.90 -0.98 2.52; O 98: 1.62 -2.72 1.41; O 167: 1.94 0.89 -2.91; O 123: -0.03 2.91 2.33", "about_this_form": ["This form came from a search for H on metal, which usually isn't the lowest at this charge: in r²SCAN a hydroxyl beside a metal–metal bond is often lower."], "atoms": [{"line": "O 1s of atom 122", "is": "the most changed O within 4 Å", "neighbours_(and_how_many_O_each_metal_has)": "Ga at 1.81 Å (4 O), In at 2.18 Å (7 O), In at 2.21 Å (6 O), In at 2.63 Å (5 O)", "from_the_defect_Å": 2.59, "in_the_perfect_film": "Ga at 1.84 Å (4 O), In at 2.26 Å (7 O), In at 2.27 Å (5 O), In at 2.28 Å (6 O)", "moved_from_there_Å": 0.18, "initial-state_shift_in_r²SCAN_eV": -0.07, "of_which_the_change_from_the_perfect_film_eV": -0.47, "shift_with_the_hole_eV": {"r²SCAN": 0.11, "LAK": 0.1, "HSE06": 0.1}}, {"line": "In 3d of atom 48", "is": "the nearest metal to an H on metal", "neighbours": "O at 2.12, 2.14, 2.16, 2.18 and 2.63 Å; H at 1.92 Å; nearest metal Ga at 3.11 Å", "from_the_defect_Å": 1.92, "in_the_perfect_film": "O at 2.00, 2.13, 2.13, 2.15 and 2.27 Å; nearest metal Ga at 2.99 Å", "moved_from_there_Å": 0.31, "initial-state_shift_in_r²SCAN_eV": 0.33, "of_which_the_change_from_the_perfect_film_eV": 0.12, "shift_with_the_hole_eV": {"r²SCAN": 0.11, "LAK": 0.08, "HSE06": 0.1}}], "other_atoms_within_4_Å": {"columns": "the atom (and its neighbours), its distance from the defect in Å, its initial-state shift in r²SCAN, and the change in that from the perfect film, in eV", "rows": ["In 57 (5 O and 1 H, was 5 O) 1.98 0.05 -0.07", "O 172 (In3Zn, was In2Zn) 2.46 -0.55 -0.26", "O 130 (In3Ga) 2.51 0.13 -0.03", "O 132 (In2Ga) 2.52 0.18 -0.18", "O 91 (In2GaZn) 2.59 -0.09 -0.03", "O 165 (In3) 2.73 0.28 -0.24", "Ga 63 (5 O) 2.77 -0.04 0.09", "O 75 (In2Ga) 3.03 -0.14 0.00", "Ga 62 (4 O) 3.03 0.00 -0.19", "In 33 (5 O) 3.11 0.23 0.00", "In 52 (6 O) 3.24 -0.11 -0.10", "Zn 67 (5 O) 3.30 -0.60 -0.11", "O 98 (In4) 3.47 0.23 -0.03", "O 167 (In2GaZn) 3.61 0.78 -0.06", "O 123 (In4) 3.72 -0.40 -0.19"]}, "initial-state_shifts_in_r²SCAN_of_the_cell's_105_O": {"mean_change_from_the_perfect_film_of_the_10_within_4_Å_eV": -0.15, "greatest_eV": {"here": 1.02, "at_the_same_sites_in_the_perfect_film": 1.03}, "number_over_+0.8_eV": {"here": 1, "at_the_same_sites_in_the_perfect_film": 2}}, "rough_addition_to_the_shifts_beside_the_defect_if_it_were_alone,_with_no_background_or_free_carriers,_as_a_point_charge_in_the_film's_calculated_static_permittivity_eV": -0.17, "mean_seconds_for_one_hole_on_16_vCPUs,_with_the_last_two_starting_from_r²SCAN's_orbitals": {"the start in PBEsol": 274, "r²SCAN": 432, "LAK": 524, "HSE06": 2722}, "run_times": ["r²SCAN ground state, with core levels and field gradients, in VASP, 2 runs (177 to 178 atoms): 630 to 1,160 s each on 16 vCPUs (AMD EPYC, Intel Xeon).", "single points with a core hole in r²SCAN, then LAK, then HSE06, in VASP, 2 runs (178 atoms): 3,665 to 4,240 s each on 16 vCPUs (AMD EPYC, Intel Xeon).", "LAK ground state, with core levels and field gradients, in VASP (178 atoms): 1,465 s on 16 vCPUs (AMD EPYC).", "HSE06 ground state, with core levels and field gradients, in VASP (178 atoms): 3,940 s on 16 vCPUs (AMD EPYC)."]}